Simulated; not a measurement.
{"compound": "C7H20BNOSi", "formula": "C7H20BNOSi", "g_per_mol": 173.1, "smiles": "[BH3-][N+]1([Si](C)(C)C)CCOCC1", "crystal": "The start is a measured structure (at 173 K, Ramon Huertas et al., 1998, doi:10.1107/S0108270198007410; COD 2007818). As it's used here, it's in P2_1/c and is made of molecules, with 4 C7H20BNOSi in a primitive cell.", "method": "Plane-wave PAW DFT in VASP 6.6.1, at 520 eV, without spin–orbit coupling. rev-vdW-DF2 relaxed the crystal, with its cell and in its starting symmetry unless a mode at Γ proved clearly unstable, and the free molecule. r²SCAN-D4, r²SCAN+rVV10 and, in all but the dearest crystals, PBE0-D4 are single points on those structures. The compound is taken to stay this crystal and to evaporate whole: melting, other crystal forms, the loss of a ligand and decomposition weren't calculated, so a value doesn't show that it can be sublimed. Each molecule is in a cube that keeps it over 9 Å from its images, with a dipole correction. The crystal's k-mesh is 2×2×2 for its energies, in a primitive cell of 8.4×11.0×11.5 Å, and repeats over at least 10.5 Å for its relaxation. PBE0's exact exchange is cut off at 7 Å in both phases. No larger or smaller molecule was tried in the vapour. Every method shares rev-vdW-DF2's harmonic vibrations. The crystal has no thermal expansion or disorder, which overstates the entropy of sublimation and the pressure. The gas is ideal, with one conformer and any mirror image. Above its melting point the real pressure is the liquid's, which is lower. The vibrations come from finite differences, of 0.007 Å in the gas and 0.007 Å in the crystal, in a cell of 248 atoms at one k-point, with Phonopy and no dipole–dipole correction. Imaginary modes count as real, and none as under 8 cm⁻¹. By our own approximation, each group that can turn has a weak further spring, so that its entropy tends to a free rotor's and doesn't grow without limit.", "known_errors": ["In a check against measurements, rev-vdW-DF2 met our marks for enthalpies and temperatures, but missed our mark for changes between like compounds. They're mostly halides, carbonyls, cyclopentadienyls and β-diketonates, with no amide or alkoxide. Some vibrations, single points and gases' shapes were redone after its first scores.", "On 69 measured crystals the enthalpy's mean error was 13% in rev-vdW-DF2, 13% in r²SCAN-D4, 19% in r²SCAN+rVV10 and 11% in PBE0-D4, with biases of +8%, +3%, +17% and +3%. Part of that is the measurements', as two of one compound differ by 13% on average, in the 39 that have several. In rev-vdW-DF2 the change between 92 like pairs was off by 14 kJ/mol (81% of its mean size), with the right sign in 40 of the 53 changes of 10 kJ/mol or more.", "On 29, the kelvins at which a measured pressure is reached were off by 8%, 12%, 8% and 12%, in that order of methods, and the pressures by a mean 1.0, 1.6, 1.0 and 1.7 powers of ten. For the 16 metal-organics, hypothetical packings included, log10 of the calculated pressure over the measured one averaged +1.2, +1.9, +0.1 and +2.4, and 9 M(acac)3's entropies of sublimation were 12 to 20% too high, which r²SCAN+rVV10's high enthalpies offset.", "Hypothetical packings were off by 24% in 25 enthalpies and 15% in 6 temperatures, in rev-vdW-DF2. The worst temperature, ZrBr4's, was off by -44%.", "A second DFT program, our DFT code, repeated 44 early crystals' static energies on the same structures. It differed by a mean 1.5% in r²SCAN+rVV10, but was always lower in rev-vdW-DF2: by 4 to 7% for compounds with carbon, and by up to 18% for halides.", "In small crystals, 680 eV (six tested) or finer grids (five) moved the static energies by 0.6% at most. Another 3 Å on the least vacuum and the mesh's least repeat (eleven) moved them by up to 0.3%, or 2% in SbI3. A larger cell for the vibrations moved six crystals' entropies by up to 1.6%, and their lowest optical modes by up to 7%, but in 39 whose first cell had forces of over 0.04 eV/Å it moved the entropy by up to 6%, and in 17 of those a low mode by 10 to 58%. ", "For a random 30 early molecules of over 35 atoms, a longer search of the gas's shapes, from another seed, gained at most 0.6 kJ/mol (0.3% of the static energy). "], "spin": {"net_unpaired_electrons": "0", "about": "No other spin of the crystal's own molecule was calculated."}, "sublimation": [{"change": "C7H20BNOSi, crystal → C7H20BNOSi, gas", "static_energy_kJ_per_mol": {"rev-vdW-DF2": 107.7, "r²SCAN-D4": 96.5, "r²SCAN+rVV10": 106.8, "PBE0-D4": 94.4, "range": "13.3 kJ/mol, 13% of their mean size"}, "enthalpy_at_298_K_kJ_per_mol": {"rev-vdW-DF2": 102.3, "r²SCAN-D4": 91.1, "r²SCAN+rVV10": 101.5, "PBE0-D4": 89.1, "range": "13.2 kJ/mol, 14% of their mean size"}, "entropy_at_298_K_and_1_bar_J_per_mol_K": 210, "zero_point_change_kJ_per_mol": -4.0}], "vapour_pressure_over_the_crystal": {"°C": [25, 75, 125, 175], "log10_Pa": {"r²SCAN-D4": [0.0, 2.3, 5.3], "r²SCAN+rVV10": [-1.8, 0.7, 2.6, 4.1], "PBE0-D4": [0.3, 2.6, 4.2, 5.5]}, "K_at_which_it_is_133_Pa_(1_Torr)": {"rev-vdW-DF2": 387, "r²SCAN-D4": 344, "r²SCAN+rVV10": 384, "PBE0-D4": 337, "range": "50 K, 14% of their mean size"}}, "parts_of_the_first_static_energy_kJ_per_mol": {"parting_the_rigid_molecules_in_rev-vdW-DF2": 110.2, "their_relaxing_in_the_gas_in_rev-vdW-DF2": -2.6, "the_D4_term_of_r²SCAN-D4": 48.2, "the_D4_term_of_PBE0-D4": 77.7}, "in_rev-vdW-DF2": {"mean_bonds_Å": {"measured": {"B–N": 1.639, "Si–C": 1.852, "Si–N": 1.839}, "relaxed_crystal": {"B–N": 1.624, "Si–C": 1.872, "Si–N": 1.862}, "gas": {"B–N": 1.648, "Si–C": 1.873, "Si–N": 1.856}}, "crystal": {"density_g_per_cm3": 1.101, "short_contacts_between_molecules_Å": {"B···H": 2.58, "H···H": 2.11, "O···H": 2.42}, "lowest_optical_modes_at_Γ_cm-1": "30 35 38 48 51 51 54 60 66 66 70 71", "space_group": "P2_1/c", "hall_symbol": "-P 2ybc", "cell_Å_and_degrees": [8.371, 11.517, 11.032, 90.0, 100.792, 90.0], "fractional_sites": "Si 0.6879 0.5505 0.7419; O 0.1884 0.5408 0.6331; N 0.9066 0.5851 0.7478; C 0.1038 0.6499 0.6145; C 0.1806 0.4958 0.7533; C 0.9265 0.6378 0.6260; C 0.0053 0.4749 0.7656; C 0.5635 0.6817 0.6865; C 0.6615 0.5047 0.8994; C 0.6303 0.4280 0.6300; B 0.9604 0.6741 0.8624; H 0.9690 0.6181 0.9574; H 0.8559 0.7495 0.8546; H 0.0924 0.7166 0.8570; H 0.1667 0.7145 0.6809; H 0.1098 0.6789 0.5205; H 0.2454 0.4122 0.7614; H 0.2422 0.5561 0.8252; H 0.8693 0.7242 0.6181; H 0.8642 0.5825 0.5498; H 0.9525 0.4109 0.6951; H 0.0003 0.4403 0.8580; H 0.5852 0.7142 0.5970; H 0.5836 0.7527 0.7543; H 0.4348 0.6551 0.6728; H 0.6699 0.5793 0.9626; H 0.5401 0.4650 0.8924; H 0.7526 0.4398 0.9405; H 0.4967 0.4184 0.6160; H 0.6851 0.3445 0.6644; H 0.6618 0.4448 0.5390"}, "gas": {"C7H20BNOSi": {"search": "The learned potential OrbMol-v2 relaxed 16 shaken starts, with any groups turned, and no other isomer tried. DFT relaxed the shape that it has in the crystal's start, and the potential's lowest. They ended within 0.3 kJ/mol.", "dipole_D": 3.89, "symmetry_within_0.3_Å": {"symmetry_number": 1, "is_chiral": true}, "lowest_modes_cm-1": "69 110 134 149 160 173 180 196 209 220 236 252", "structure_Å": "Si -0.799 0.395 -1.332; O 0.744 -0.598 2.846; N 0.401 -0.091 -0.002; C 0.726 -1.687 1.919; C 1.337 0.549 2.225; C -0.083 -1.348 0.673; C 0.502 0.992 1.036; C -1.288 -1.127 -2.305; C -0.051 1.727 -2.403; C -2.340 1.077 -0.491; B 1.836 -0.333 -0.776; H 2.289 0.774 -1.007; H 1.566 -0.946 -1.798; H 2.574 -0.981 -0.063; H 1.757 -1.967 1.645; H 0.249 -2.532 2.438; H 1.350 1.344 2.985; H 2.374 0.325 1.915; H -0.006 -2.168 -0.055; H -1.142 -1.217 0.961; H -0.509 1.242 1.401; H 0.949 1.875 0.557; H -1.878 -1.836 -1.704; H -0.418 -1.653 -2.721; H -1.925 -0.803 -3.144; H 0.773 1.339 -3.016; H -0.836 2.123 -3.067; H 0.337 2.567 -1.807; H -3.126 1.188 -1.257; H -2.179 2.070 -0.046; H -2.744 0.413 0.289"}}}, "run_times": ["r²SCAN single point on a molecule, to choose its spin, in VASP (31 atoms): 41 s on 16 vCPUs (AMD EPYC).", "rev-vdW-DF2 relaxation of a crystal and its cell in VASP (124 atoms): 305 s on 16 vCPUs (AMD EPYC).", "rev-vdW-DF2 force constants of a crystal by finite differences in VASP, 5 runs (248 atoms): 2,041 to 3,527 s each on 32 vCPUs (AMD EPYC, Intel Xeon).", "phonons and free energies from the force constants, in Phonopy (124 atoms): 4 s on 4 vCPUs (AMD EPYC).", "single points on a crystal, up to r²SCAN+rVV10, in VASP (124 atoms): 482 s on 16 vCPUs (AMD EPYC).", "single points on a crystal, up to PBE0, in VASP (124 atoms): 1,455 s on 16 vCPUs (AMD EPYC).", "rev-vdW-DF2 single point on a molecule in its crystal's shape, in VASP (31 atoms): 70 s on 16 vCPUs (Intel Xeon).", "a search of a molecule's shapes, with the learned potential OrbMol-v2 (31 atoms): 30 s on 8 vCPUs (Intel Xeon).", "rev-vdW-DF2 relaxation of a molecule in VASP, 2 runs (31 atoms): 233 to 281 s each on 16 vCPUs (AMD EPYC, Intel Xeon).", "rev-vdW-DF2 force constants of a molecule by finite differences in VASP, 4 runs (31 atoms): 1,110 to 1,694 s each on 16 vCPUs (AMD EPYC, Intel Xeon).", "single points on a molecule, up to r²SCAN+rVV10, in VASP (31 atoms): 162 s on 16 vCPUs (AMD EPYC).", "single points on a molecule, up to PBE0, in VASP (31 atoms): 103 s on 16 vCPUs (AMD EPYC)."]}